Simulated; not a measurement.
{"formula": "Sr5V3O12Br", "space_group": "P6_3/m", "property": "dielectric response", "method": {"name": "r²SCAN perturbation theory, at 0 K", "program": "dft", "known_error": "In our tests against measurements, in r²SCAN, electronic permittivities under 5, in transition metals' compounds, were typically 10% off (4 crystals), and static ones under 20 were 4% off (85, mostly measured at room temperature)."}, "notes": ["The indices and the reflectance, at normal incidence, hold well below the gap and above the vibrations, and the polarisability is by Clausius and Mossotti's relation. A single permittivity is a mean over directions, and the single index and the reflectance follow from the mean electronic permittivity. The principal indices are listed lowest first, and the birefringence is their spread.", "Tensors have x along a and y in the plane of a and b, and a Born tensor is that of the atom at its site's listed position, with a row for each direction of the field. An element's sites are numbered in the structure's order.", "The listed frequencies are harmonic, at Γ and transverse, with each degenerate set given once. Stability away from Γ wasn't calculated.", "The remaining notes are on the crystal's structure and ground state.", "In our tests on thirteen oxides of pentavalent V, the gap in r²SCAN was from 13% narrower than the measured one to 30% wider, and more often wider."], "structure": {"cell": {"a": 10.353, "c": 7.271}, "sites": [["Sr", "4f", "1/3", "2/3", 0.0035], ["Sr", "6h", 0.2611, 0.005, 0.25], ["V", "6h", 0.4103, 0.3744, 0.25], ["O", "6h", 0.1531, 0.6598, 0.25], ["O", "6h", 0.532, 0.1343, 0.25], ["O", "12i", 0.0964, 0.3568, 0.5627], ["Br", "2b", 0, 0, 0]], "relaxed_in": "r²SCAN", "starting_structure": "a calculated one from the Materials Project"}, "values": {"static_permittivity": 10.8, "electronic_permittivity": 3.38, "ionic_permittivity": 7.46, "refractive_index": 1.84, "principal_refractive_indices": [1.83, 1.841, 1.841], "birefringence": 0.011, "reflectance_below_the_gap": 0.087, "electronic_polarisability_Å3_per_formula_unit": 35.6, "static_permittivity_tensor": [[12.2, 0, 0], [0, 12.2, 0], [0, 0, 8.08]], "electronic_permittivity_tensor": [[3.39, 0, 0], [0, 3.39, 0], [0, 0, 3.35]], "born_charges_e": [{"site": "Sr1", "mean": 2.61, "tensor": [[2.6, -0.19, 0], [0.19, 2.6, 0], [0, 0, 2.62]]}, {"site": "Sr2", "mean": 2.66, "tensor": [[2.7, 0.17, 0], [-0.02, 2.51, 0], [0, 0, 2.77]]}, {"site": "V", "mean": 3.33, "tensor": [[3.5, -0.27, 0], [-0.38, 3.33, 0], [0, 0, 3.17]]}, {"site": "O1", "mean": -1.94, "tensor": [[-3.28, -0.83, 0], [-0.81, -1.31, 0], [0, 0, -1.23]]}, {"site": "O2", "mean": -1.82, "tensor": [[-2.69, 0.8, 0], [0.8, -1.77, 0], [0, 0, -1.01]]}, {"site": "O3", "mean": -1.78, "tensor": [[-1.6, 0.27, 0.67], [0.31, -1.26, -0.59], [0.69, -0.57, -2.48]]}, {"site": "Br", "mean": -1.23, "tensor": [[-1.13, 0.08, 0], [-0.08, -1.13, 0], [0, 0, -1.43]]}], "infrared_active_frequencies_cm-1": [56, 61, 97, 114, 126, 133, 151, 177, 195, 231, 234, 347, 364, 388, 395, 411, 802, 822, 854, 870], "permittivity_that_each_adds": [0.03, 0.56, 2.61, 0.04, 0.43, 0.13, 1.24, 0.51, 0.67, 0.24, 0.09, 0.01, 0.07, 0.0, 0.01, 0.06, 0.46, 0.22, 0.01, 0.03], "other_optical_frequencies_cm-1": [61, 67, 68, 78, 80, 85, 88, 89, 94, 102, 104, 107, 113, 125, 130, 135, 145, 148, 153, 158, 161, 166, 168, 175, 182, 184, 190, 202, 202, 209, 210, 212, 236, 236, 240, 337, 340, 344, 345, 353, 360, 367, 389, 394, 394, 408, 418, 422, 437, 447, 803, 813, 814, 830, 832, 833, 851, 853, 866, 868, 869, 911], "highest_polar_longitudinal_frequency_cm-1": 907}, "ground_state": {"method": "r²SCAN", "program": "dft", "energy_above_hull_meV_per_atom": 0, "magnetic_order": "none"}, "notes_on_the_results": {"notes": ["Of the 7.46 that the ions add to the mean permittivity, 2.61 comes from the vibration at 97 cm⁻¹ (kinetic energy 57% Sr and 28% O), 1.24 from that at 151 cm⁻¹ (67% Sr and 21% O) and 0.67 from that at 195 cm⁻¹ (40% O, 38% Sr and 22% V). The lowest vibration that adds 0.1 or more is at 61 cm⁻¹ (47% Sr, 24% Br and 21% O), and adds 0.56. The polar vibrations' mean frequency, weighted by what each adds and taken over inverse squares, is 115 cm⁻¹.", "The lowest optical vibration's kinetic energy is 83% Br and 10% O, and the highest one's 67% O and 33% V.", "The structure's symmetry forbids piezoelectricity."]}, "run_times": {"this_property": ["r²SCAN DFPT Γ-point phonons, permittivity and Born charges with their ground state (42 atoms, 36 k-points, further k-points of its own for the field's response): 3.3 min on 16 vCPUs (Intel Xeon 6975P-C)."]}}